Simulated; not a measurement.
{"formula": "Ni4AuIn", "space_group": "F-43m", "property": "Bader charges", "method": {"name": "r²SCAN, with Bader's analysis of the density", "program": "our DFT code", "known_error": "In our tests on over 100 crystals, our DFT code's and VASP's mean charges of an element differed by 0.01 e in the median, and by about 0.3 e at most, in perchlorates, where our DFT code's match a calculation with all the electrons."}, "notes": ["A Bader charge is not an oxidation state: in a salt it's usually smaller, and in an alloy it also counts how the atoms share the space.", "Our own script averages the atoms' charges, and gives any maximum of the density on a bond between two like atoms of a non-metal or metalloid to those atoms.", "Electrons between the atoms, as in an electride, count as an atom's unless the density has a maximum there.", "The values leave out spin–orbit coupling."], "caution": "The crystal's structure or ground state is in some doubt; see the notes after the results.", "values": {"mean_charges_e": {"Ni": -0.08, "Au": -0.5, "In": 0.83}, "mean_basin_volumes_Å3": {"Ni": 11.4, "Au": 18.5, "In": 14.5}}, "structure": {"cell": {"a": 6.797}, "sites": [["Ni", "16e", 0.6252, 0.6252, 0.6252], ["Au", "4a", 0, 0, 0], ["In", "4c", 0.25, 0.25, 0.25]], "relaxed_in": "r²SCAN", "starting_structure": "a calculated one from the Alexandria database"}, "ground_state": {"method": "r²SCAN", "program": "our DFT code", "energy_above_hull_meV_per_atom": 112, "magnetic_order": "ferromagnetic"}, "notes_on_the_results": {"notes": ["The remaining notes are on the crystal's structure and ground state.", "DFT often gives a metal weak moments that the real one lacks, so this one's may not be real."]}, "run_times": {"this_property": ["Our DFT code, r²SCAN single point with Bader charges (6 atoms, 10×10×10 k-mesh, spin-polarised): 44 s on 4 vCPUs (AMD EPYC)."]}}